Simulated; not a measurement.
{"series": "on bare monoclinic HfO₂(-111): AlL₃ dissociates at its bond to L", "what_changes": "the ligand L", "about": "These values are gathered from the members' own records, and the series may have further members that aren't given here. A pair of members is compared in the methods that have both. The methods disagree on it if two put it in opposite orders, each by more than any stated margin, and it's otherwise too close to tell if one is within that margin. Signs are counted likewise. A percentage is null where the mean size is within the margin. Agreement between methods doesn't show that they're right.", "quantities": [{"quantity": "the adsorption energy, in eV", "methods_and_checks": ["Plane-wave PAW DFT on slabs in VASP 6.6.1, with no zero-point terms. A learned potential proposed the structures, r²SCAN+rVV10 converged them, and any other method is a single point on those. This sort of step missed our check against measurements. Against 2 measured activation energies of water's and methanol's sticking on Si(001), with zero-point terms added, r²SCAN+rVV10 was off by 0.45 eV on average (123% of their mean size), and too low in each. On the same structures the error was 0.27 eV (74%) in HSE06-D3(BJ), 0.33 eV (92%) in rev-vdW-DF2, 0.15 eV (40%) in RPBE. An apparent activation energy of sticking is only a rough measure of the saddle's energy from the gas. No precursor was checked. These checks, and any counts of repeated searches, are from calculations in our DFT code, another code. On our DFT code's structures for 81 cases, VASP's barriers and energies differed from that code's by a mean 0.016 eV in r²SCAN+rVV10 (1.4% of their mean size), by 0.009 eV or less in HSE06-D3(BJ) and RPBE (under 1%), and by 0.031 eV in rev-vdW-DF2 (3%). In the 38 quickest of 64 cases that were repeated whole, r²SCAN+rVV10's values differed by a median 0.013 eV (1%). But three of those searches ended with another path or site, and had values up to fourfold, or 1.5 eV, apart. RPBE has no dispersion term, so can put a state that dispersion binds, as it does a large adsorbed molecule, far too high. The methods' agreement is therefore also counted without it."], "members": [{"member": "Cl (monomer)", "note": "Its own record lists a doubt. Its path starts with one bond already parted, for which no saddle was located.", "r²SCAN+rVV10": -3.64, "HSE06-D3(BJ)": -3.78, "rev-vdW-DF2": -3.23, "RPBE": -2.03}, {"member": "Me (monomer)", "r²SCAN+rVV10": -2.43, "HSE06-D3(BJ)": -2.49, "rev-vdW-DF2": -2.05, "RPBE": -0.86}], "agreement": {"margin": 0.03, "all methods but RPBE": {"on_each_member's_sign": {"agree": 2, "disagree": 0}, "on_each_pair's_order": {"agree": 1, "disagree": 0}}, "all methods": {"on_each_member's_sign": {"agree": 2, "disagree": 0}, "on_each_pair's_order": {"agree": 1, "disagree": 0}}, "HSE06-D3(BJ) against r²SCAN+rVV10": {"on_each_member's_sign": {"agree": 2, "disagree": 0}, "on_each_pair's_order": {"agree": 1, "disagree": 0}, "mean_difference": -0.1, "mean_absolute_difference_as_percent_of_the_mean_size": 3.3, "mean_absolute_difference_in_changes_between_members_as_percent_of_their_mean_size": 6.6}, "rev-vdW-DF2 against r²SCAN+rVV10": {"on_each_member's_sign": {"agree": 2, "disagree": 0}, "on_each_pair's_order": {"agree": 1, "disagree": 0}, "mean_difference": 0.395, "mean_absolute_difference_as_percent_of_the_mean_size": 13.0, "mean_absolute_difference_in_changes_between_members_as_percent_of_their_mean_size": 2.5}, "RPBE against r²SCAN+rVV10": {"on_each_member's_sign": {"agree": 2, "disagree": 0}, "on_each_pair's_order": {"agree": 1, "disagree": 0}, "mean_difference": 1.59, "mean_absolute_difference_as_percent_of_the_mean_size": 52.4, "mean_absolute_difference_in_changes_between_members_as_percent_of_their_mean_size": 3.3}}}, {"quantity": "the reaction energy, in eV", "methods_and_checks": ["Plane-wave PAW DFT on slabs in VASP 6.6.1, with no zero-point terms. A learned potential proposed the structures, r²SCAN+rVV10 converged them, and any other method is a single point on those. This sort of step missed our check against measurements. Against 2 measured activation energies of water's and methanol's sticking on Si(001), with zero-point terms added, r²SCAN+rVV10 was off by 0.45 eV on average (123% of their mean size), and too low in each. On the same structures the error was 0.27 eV (74%) in HSE06-D3(BJ), 0.33 eV (92%) in rev-vdW-DF2, 0.15 eV (40%) in RPBE. An apparent activation energy of sticking is only a rough measure of the saddle's energy from the gas. No precursor was checked. These checks, and any counts of repeated searches, are from calculations in our DFT code, another code. On our DFT code's structures for 81 cases, VASP's barriers and energies differed from that code's by a mean 0.016 eV in r²SCAN+rVV10 (1.4% of their mean size), by 0.009 eV or less in HSE06-D3(BJ) and RPBE (under 1%), and by 0.031 eV in rev-vdW-DF2 (3%). In the 38 quickest of 64 cases that were repeated whole, r²SCAN+rVV10's values differed by a median 0.013 eV (1%). But three of those searches ended with another path or site, and had values up to fourfold, or 1.5 eV, apart. RPBE has no dispersion term, so can put a state that dispersion binds, as it does a large adsorbed molecule, far too high. The methods' agreement is therefore also counted without it."], "members": [{"member": "Cl (monomer)", "note": "Its own record lists a doubt.", "r²SCAN+rVV10": -3.65, "HSE06-D3(BJ)": -3.79, "rev-vdW-DF2": -3.17, "RPBE": -1.57}, {"member": "Me (monomer)", "r²SCAN+rVV10": -2.22, "HSE06-D3(BJ)": -2.32, "rev-vdW-DF2": -1.78, "RPBE": -0.31}], "agreement": {"margin": 0.03, "all methods but RPBE": {"on_each_member's_sign": {"agree": 2, "disagree": 0}, "on_each_pair's_order": {"agree": 1, "disagree": 0}}, "all methods": {"on_each_member's_sign": {"agree": 2, "disagree": 0}, "on_each_pair's_order": {"agree": 1, "disagree": 0}}, "HSE06-D3(BJ) against r²SCAN+rVV10": {"on_each_member's_sign": {"agree": 2, "disagree": 0}, "on_each_pair's_order": {"agree": 1, "disagree": 0}, "mean_difference": -0.12, "mean_absolute_difference_as_percent_of_the_mean_size": 4.1, "mean_absolute_difference_in_changes_between_members_as_percent_of_their_mean_size": 2.8}, "rev-vdW-DF2 against r²SCAN+rVV10": {"on_each_member's_sign": {"agree": 2, "disagree": 0}, "on_each_pair's_order": {"agree": 1, "disagree": 0}, "mean_difference": 0.46, "mean_absolute_difference_as_percent_of_the_mean_size": 15.7, "mean_absolute_difference_in_changes_between_members_as_percent_of_their_mean_size": 2.8}, "RPBE against r²SCAN+rVV10": {"on_each_member's_sign": {"agree": 2, "disagree": 0}, "on_each_pair's_order": {"agree": 1, "disagree": 0}, "mean_difference": 2.0, "mean_absolute_difference_as_percent_of_the_mean_size": 68.0, "mean_absolute_difference_in_changes_between_members_as_percent_of_their_mean_size": 11.9}}}]}